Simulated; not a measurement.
{"formula": "Ca3Ga3Si2", "space_group": "Cmcm", "property": "optical response and colour of a metal", "method": {"name": "r²SCAN", "program": "dft", "known_error": "In our tests on 21 metals, its reflectance near 633 nm missed the measured one by 4 percentage points in the median, but by 19 to 28 in copper, TiN and AuAl₂, and in an earlier test by 38 in VN."}, "notes": ["The spectrum is that of independent particles, without local fields or spin–orbit coupling. The free electrons' damping isn't calculated, but taken as 0.1 eV. The transitions between bands are smeared by 0.1 eV, and their lifetimes, which would smooth peaks and dips, are left out.", "A reflectance is a flat surface's at normal incidence, and the colour is that of its mirror reflection in daylight. They and ε are means over polarisations. The film is free-standing and has that mean ε, and the sunlight is AM1.5G. The sphere is far smaller than the wavelength, and a value for a range is a mean over photon energy.", "The lowest plasmon is taken as the first energy at which ε₁ rises through zero with an ε₂ under 2, or under 5 if that zero is sharp. The strongest peak of energy loss can lie far higher. Over 8 eV ε₁ often grazes zero, so the plasmon can be many eV wide, and another zero could have counted. Its energy hasn't been tested against measurement."], "values": {"unscreened_plasma_energy_of_free_electrons_eV": 2.84, "least_unscreened_plasma_energy_over_polarisations_eV": 1.49, "polarisation_of_plasmon_and_onset": "along a", "lowest_plasmon_eV": 13.13, "interband_onset_eV": null, "reflectance_percent": {"450 nm": 49, "550 nm": 46, "633 nm": 44, "650 nm": 45}, "permittivity_at_633_nm": {"ε1": 7.1, "ε2": 15}, "interband_ε2": {"0.5 eV": 18, "0.75 eV": 22, "1 eV": 18, "1.25 eV": 20, "1.5 eV": 16, "2 eV": 15, "3 eV": 15, "5 eV": 7.0}, "colour_CIELAB": {"L*": 73, "a*": 1, "b*": -3, "C*": 3}, "sunlight_absorbed_by_an_opaque_piece_percent": 52, "daylight_through_a_10_nm_film_percent": 27, "width_of_hyperbolic_range_eV": 0.37, "absorption_of_a_small_sphere_in_water_um2_per_um3": {"400 to 700 nm": 13, "700 to 1350 nm": 6.0}, "mean_interband_ε2_from_800_to_2500_nm": 19}, "structure": {"cell": {"a": 4.055, "b": 11.381, "c": 15.704}, "sites": [["Ca", "4c", 0, 0.0502, 0.25], ["Ca", "8f", 0, 0.3476, 0.093], ["Ga", "4c", 0, 0.7771, 0.25], ["Ga", "8f", 0, 0.0697, 0.0562], ["Si", "8f", 0, 0.3557, 0.6192]], "relaxed_in": "r²SCAN", "starting_structure": "a calculated one from the Alexandria database"}, "ground_state": {"method": "r²SCAN", "program": "dft", "energy_above_hull_meV_per_atom": 39, "magnetic_order": "none"}, "notes_on_the_results": {"notes": ["The free electrons' plasma energy is 2.84 eV (4.0 along a, 2.4 along b and 1.5 along c). The plasmon is given for light polarised along a, where the crystal conducts best. That polarisation's ε₁ first rises through zero at 0.94 eV, but with an ε₂ of 12 that is too damped to count as a plasmon. The lowest zero that is sharp, or has little loss, is the plasmon at 13.13 eV.", "Up to 8 eV, the mean ε₂ of the transitions between bands has local peaks of 22 at 0.8 eV and 18 at 2.6 eV. For light polarised along a, the ε₂ of the transitions between bands is already over 1 at 0.3 eV, the lowest energy that is looked at, so no onset is given. A clear window, in which it stays under 1 just above the plasmon, is looked for only where the plasmon lies under 5 eV.", "At 633 nm, depending on the polarisation, it reflects 45% along a, 41% along b and 47% along c, a contrast of 6 points.", "The absorption of a small sphere of it in water has no strong, clear peak between 0.5 and 5 eV, but rises to 74 μm² per μm³ by 5 eV. The sphere's plasmon needs ε₁ near −3.5 and a small ε₂.", "From 0.3 eV, the lowest energy that is looked at, to 0.67 eV the crystal is hyperbolic: ε₁ is negative for one polarisation and positive for another, and in both larger in size than ε₂. The loss matters least at 0.44 eV, where ε is −59 + 26i along a, −3.7 + 30i along b and 35 + 21i along c. Its upper end is set by the negative ε₁, and just beyond it ε is −14 + 15i along a."]}, "run_times": {"this_property": ["r²SCAN single point with independent-particle optics (16 atoms, 192 k-points, 212 bands, k·p interpolation between the k-points): 75 s on 16 vCPUs (AMD EPYC)."]}}